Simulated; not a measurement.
{"formula": "C", "space_group": "Fd-3m", "property": "a first look at the mean thermal expansion and, from orthorhombic up, each axis's", "method": {"name": "quasi-harmonic phonons in a learned potential, starting from the crystal as relaxed in r²SCAN", "program": "the learned potential PET-OMat", "settings": {"potential": "PET-OMat"}, "run_in": "PET-OMat", "by_quantity": ["bulk modulus: PET-OMat, Reuss's bound at 300 K, on a structure that the potential relaxed and DFT didn't", "Grüneisen parameter, linear thermal expansion: PET-OMat, quasi-harmonic to first order, on a structure that the potential relaxed and DFT didn't, at 300 K", "heat capacity: PET-OMat, quasi-harmonic to first order, at constant pressure, on a structure that the potential relaxed and DFT didn't, at 300 K", "mean linear thermal expansion: PET-OMat, quasi-harmonic to first order, on a structure that the potential relaxed and DFT didn't"], "in_general": "The potential, not DFT, relaxes the crystal, whose phonons are calculated with it pulled and pushed. Grüneisen's relation gives the expansion, at the volume of 0 K. A potential's phonons can change erratically with strain. Which axis expands most is often wrong. The potential gives the forces and stresses. Our own scripts relax the crystal and take its compliance and force constants by finite differences, phonopy interpolates those, and the scripts sum over the modes.", "caveats": ["This first-order formula was chosen here over the full quasi-harmonic one because it matched measured expansions better, and this crystal may have been among those compared."]}, "notes": ["Thermal expansion, quasi-harmonic to first order, in the learned potential PET-OMat, which learned PBE. The potential itself relaxed the crystal, to 5.71 Å³ per atom, and every value here is for that structure, which DFT didn't relax. The phonons are on a dense mesh, with the crystal pulled and pushed a little. It leaves out electrons, spins, defects, melting and other changes of phase, and any anharmonicity beyond the modes' shift with strain."], "structure": {"origin_choice": 2, "cell": {"a": 3.56}, "sites": [["C", "8a", 0.125, 0.125, 0.125]], "relaxed_in": "r²SCAN", "starting_structure": "a measured one from the Crystallography Open Database"}, "values": {"mean_linear_thermal_expansion_at_300_K_by_a_learned_potential_in_10⁻⁶/K": 1.1, "mean_linear_thermal_expansion_from_300_to_1000_K_by_a_learned_potential_in_10⁻⁶/K": 3.1, "mean_Grüneisen_parameter_at_300_K_by_a_learned_potential": 0.74, "thermal_pressure_coefficient_at_300_K_by_a_learned_potential_in_MPa/K": 1.39, "Reuss_bulk_modulus_at_300_K_by_a_learned_potential_in_GPa": "410.9 (and 425.3 at 0 K without vibrations)", "heat_capacity_at_constant_pressure_at_300_K_by_a_learned_potential_in_J/(K·mol_of_atoms)": 6.5, "thermal_expansion_along_a_at_300_K_by_a_learned_potential_in_10⁻⁶/K": 1.1, "thermal_expansion_along_b_at_300_K_by_a_learned_potential_in_10⁻⁶/K": 1.1, "thermal_expansion_along_c_at_300_K_by_a_learned_potential_in_10⁻⁶/K": 1.1}, "notes_on_the_results": {"notes": ["At 300 K the mean linear coefficient is 1.1 × 10⁻⁶/K. The mean coefficient is 0.0 at 100 K, 0.4 at 200 K, 2.0 at 400 K, 2.6 at 500 K, 3.6 at 700 K, 4.2 at 1000 K and 4.6 at 1300 K, and averages 3.1 from 300 to 1000 K. The modes and the stiffness are kept as at 0 K, so a real crystal's coefficient usually rises further when hot.", "At 300 K the coefficient is the mean Grüneisen parameter, 0.74, times the heat capacity, 1.88 J/(K cm³), over three times the bulk modulus, 411.3 GPa by Reuss's bound, all at the volume that zero-point motion gives at 0 K. The first two multiply to the thermal pressure coefficient, by which the pressure rises at fixed volume: 1.39 MPa/K.", "The lowest third of the modes, at 633 cm⁻¹ on average, have a Grüneisen parameter of 0.58, and add 0.6 × 10⁻⁶/K to the mean coefficient. For the middle third (1021 cm⁻¹) those are 1.04 and 0.4, and for the highest (1209 cm⁻¹) 0.98 and 0.2.", "Zero-point motion changes the static crystal's volume by +1.09%, and warming to 300 K by a further +0.03%. That takes the bulk modulus from the static crystal's 425.3 GPa to 410.9. The heat capacity at 300 K is 6.5 J/(K·mol of atoms) at constant volume, and 6.5 at constant pressure."]}, "run_times": {"this_calculation": ["The learned potential PET-OMat, relaxation (2 atoms): 7 s on 4 vCPUs (AMD EPYC).", "The learned potential PET-OMat, relaxation, and quasi-harmonic phonons in supercells (2-atom unit cell): 40 s on 4 vCPUs (AMD EPYC).", "Together these used 3.1 vCPU-minutes."]}}